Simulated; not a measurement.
{"material": "amorphous Hf₀.₉P₀.₁O₂.₀₅ on monolayer MoS₂", "family": "amorphous insulators on monolayer channels", "design": {"channel": "MoS2", "host": "Hf", "guest": "P", "share": 0.1, "nitrogen": 0}, "what": "one periodic stack of amorphous Hf₀.₉P₀.₁O₂.₀₅ and monolayer MoS₂, with two interfaces", "formula": "Hf33Mo12H8O80P4S24", "method": "A stack is periodic, with one perfect trigonal prismatic sheet of 12 formula units between the two faces of a film of the insulator. The film was melted and quenched alone by the learned potential PET-MAD, with every mass set to 25 u, and four hydrogens on each face, which extra anions balance (two H₂O in an oxide). Restraints kept it within 21 Å, the anions apart, and each hydrogen on an anion near its face. That potential, with D3's dispersion, laid the sheet on the film and set the stack's height. Then r²SCAN+rVV10 relaxed its atoms for up to about eight steps at Γ, and r²SCAN at one other k-point lined up the sheet and the film's middle by the potentials at their atoms. The insulator's edges are medians over 6 cells of the glass alone, which PET-MAD quenched and r²SCAN relaxed. They are from PBE0 with 1/ε∞ of exact exchange, in one snapshot of PET-MAD's zero-point and 300 K vibrations. The sheet is cut from the 2H crystal, as r²SCAN+rVV10 relaxes that. Its edges are the free sheet's in HSE06, each moved as spin–orbit coupling moves r²SCAN's. The code is our DFT code, but for the crystal, the spin–orbit shifts and the glass's ε∞, which are VASP's.", "check_against_measurements": {"summary": "This method failed its check, against 20 barriers for holes by photoemission on MoS₂ and WS₂ of one or more layers. A change of insulator was 1.31 eV off (root mean square), where 0.5 was allowed and predicting no change gives 1.28. The values were 1.0 eV off, and the worst, one each of TiO₂ and ZnO, 2.5 eV. Three changes of channel on silica were 0.95 eV off, against 0.57. Six conduction edges by internal photoemission were from 0.4 eV too low to 1.4 eV too high. These figures are from before hydrogen was tethered to the anions in the melt. The channel's gap, which the barrier for electrons subtracts, is unchecked, as are the density, the permittivity and the bonds.", "properties": {}}, "caveats": ["The barriers rest on the dipoles of the film's faces, which the potential and the assumed amount of hydrogen set, and the standard errors leave that out. The potential feels no long-range field, and nothing keeps a film unpolarised. So a stack's barriers are for the film's middle, between faces whose own can differ by 2 eV. An insulator that is grown on a sheet may meet it quite differently, and its screening of the sheet's gap isn't included.", "A stack has a gap if r²SCAN gives it over 0.3 eV at its one k-point. The others are averaged in, and the mean is unsound if they are the majority.", "By our own rule, a cell is partly crystallised if its cations' strongest Bragg peak is over half a perfect crystal's. Glassy ones have 0.15 to 0.4 of it, and some lie between.", "The hybrid's gaps of these glasses can miss those of real films by about 2 eV either way. Silica's is 9.9 eV against a measured 8.9 (Afanas'ev and Stesmans, 2000).", "The quick quench leaves defects in some films, such as molecules of water, or silicon with under four anions."], "against_photoemission": "This very pair wasn't compared. In the check's HfO₂ on multilayer MoS₂, the barrier for holes is 0.19 eV above the median of 2 series of measurements (whose values span 0.2 eV). This design may miss by another amount.", "this_stack": {"electron_barrier_ev": 2.82, "hole_barrier_ev": 1.49, "r2scan_gap_at_one_k_point_ev": 2.114}, "mean_of_all_stacks": {"electron_barrier_ev": 2.424, "hole_barrier_ev": 1.885, "percent_with_a_gap": 100.0}, "partly_crystallised": false, "strongest_bragg_peak_of_the_cations": 0.279, "closest_pair_across_without_hydrogen": {"atoms": "S–O", "angstrom": 3.1}, "hydrogens_on_no_anion": 0, "oxygens_with_two_or_more_hydrogens": 0, "quench_ps": 14.1, "structure_from_learned_potential": {"lattice_angstrom": [[11.0, 0.0, 0.0], [-5.5, 9.526, 0.0], [0.0, 0.0, 24.21]], "sites_fractional": [["Mo", 0.1504, 0.6593, 0.0464], ["S", 0.818, 0.3266, 0.9826], ["S", 0.8182, 0.3274, 0.111], ["Mo", 0.3178, 0.9935, 0.046], ["S", 0.9837, 0.6586, 0.9817], ["S", 0.9838, 0.6617, 0.11], ["Mo", 0.1512, 0.1595, 0.0457], ["S", 0.8165, 0.8264, 0.9811], ["S", 0.8157, 0.8251, 0.1089], ["Mo", 0.3165, 0.4917, 0.0465], ["S", 0.9846, 0.1608, 0.9818], ["S", 0.9849, 0.1596, 0.1102], ["Mo", 0.4852, 0.8276, 0.0463], ["S", 0.15, 0.4924, 0.9822], ["S", 0.1509, 0.4934, 0.111], ["Mo", 0.4839, 0.3256, 0.0461], ["S", 0.1521, 0.9937, 0.9813], ["S", 0.1508, 0.9931, 0.1098], ["Mo", 0.6506, 0.6587, 0.0455], ["S", 0.3179, 0.3264, 0.9818], ["S", 0.3166, 0.3247, 0.1102], ["Mo", 0.8176, 0.9934, 0.046], ["S", 0.4834, 0.6585, 0.9826], ["S", 0.485, 0.6606, 0.1099], ["Mo", 0.6515, 0.1609, 0.047], ["S", 0.3174, 0.8261, 0.9822], ["S", 0.3178, 0.8274, 0.1105], ["Mo", 0.8172, 0.4928, 0.0465], ["S", 0.4852, 0.1598, 0.9822], ["S", 0.4835, 0.1597, 0.1107], ["Mo", 0.9839, 0.8266, 0.0452], ["S", 0.6509, 0.4919, 0.9819], ["S", 0.65, 0.4928, 0.1103], ["Mo", 0.9843, 0.3268, 0.0467], ["S", 0.6524, 0.996, 0.9828], ["S", 0.6517, 0.994, 0.111], ["O", 0.1005, 0.1727, 0.7272], ["O", 0.8688, 0.0138, 0.3295], ["O", 0.3242, 0.4686, 0.3989], ["O", 0.3738, 0.043, 0.4912], ["O", 0.9941, 0.6094, 0.2356], ["Hf", 0.8366, 0.3704, 0.5385], ["Hf", 0.6558, 0.9091, 0.3163], ["O", 0.5291, 0.5167, 0.5965], ["O", 0.9048, 0.9307, 0.765], ["O", 0.7205, 0.7415, 0.3396], ["O", 0.6602, 0.4331, 0.529], ["O", 0.223, 0.5873, 0.6461], ["O", 0.7396, 0.3931, 0.331], ["Hf", 0.4555, 0.7415, 0.5163], ["O", 0.3144, 0.225, 0.4436], ["O", 0.5142, 0.1558, 0.398], ["O", 0.0568, 0.9515, 0.6764], ["Hf", 0.6788, 0.1913, 0.3486], ["Hf", 0.9952, 0.2225, 0.3344], ["Hf", 0.3547, 0.8065, 0.8288], ["O", 0.1151, 0.3402, 0.8215], ["O", 0.1961, 0.8974, 0.2652], ["O", 0.5144, 0.4606, 0.3223], ["O", 0.1075, 0.181, 0.505], ["O", 0.9703, 0.6899, 0.7494], ["Hf", 0.0052, 0.1989, 0.573], ["O", 0.8236, 0.9576, 0.4451], ["O", 0.3754, 0.3665, 0.6895], ["P", 0.152, 0.1377, 0.4527], ["O", 0.6663, 0.4716, 0.6901], ["O", 0.7929, 0.4181, 0.6139], ["Hf", 0.5542, 0.617, 0.2667], ["O", 0.7102, 0.8732, 0.6935], ["Hf", 0.2397, 0.1476, 0.6715], ["O", 0.2761, 0.0477, 0.737], ["O", 0.3691, 0.4397, 0.8058], ["Hf", 0.8837, 0.5729, 0.6845], ["O", 0.9814, 0.5573, 0.5161], ["Hf", 0.7443, 0.0785, 0.4602], ["O", 0.9258, 0.9985, 0.6025], ["O", 0.8485, 0.2124, 0.3916], ["Hf", 0.6566, 0.7256, 0.6285], ["O", 0.3385, 0.7372, 0.4375], ["O", 0.7168, 0.2647, 0.4685], ["O", 0.2113, 0.0072, 0.5945], ["O", 0.0229, 0.391, 0.5747], ["O", 0.492, 0.804, 0.766], ["O", 0.2769, 0.5957, 0.8447], ["O", 0.8174, 0.7458, 0.5527], ["Hf", 0.412, 0.9506, 0.4297], ["O", 0.4914, 0.0277, 0.8057], ["O", 0.5241, 0.8565, 0.8773], ["Hf", 0.3555, 0.7375, 0.6998], ["O", 0.9178, 0.6512, 0.333], ["O", 0.5538, 0.6605, 0.4765], ["O", 0.1907, 0.2679, 0.6151], ["P", 0.2189, 0.9681, 0.3222], ["O", 0.8015, 0.9932, 0.8405], ["Hf", 0.5174, 0.4443, 0.7517], ["O", 0.3052, 0.5582, 0.5517], ["O", 0.112, 0.0384, 0.8327], ["O", 0.8593, 0.1586, 0.7501], ["Hf", 0.1215, 0.8714, 0.778], ["Hf", 0.0058, 0.1329, 0.8023], ["Hf", 0.6873, 0.8296, 0.7781], ["O", 0.7394, 0.6172, 0.2435], ["O", 0.6593, 0.8249, 0.2382], ["O", 0.834, 0.7228, 0.6553], ["Hf", 0.916, 0.0187, 0.688], ["Hf", 0.5918, 0.3701, 0.6144], ["Hf", 0.1403, 0.6083, 0.5717], ["O", 0.5282, 0.2765, 0.7693], ["O", 0.8344, 0.1707, 0.5308], ["O", 0.112, 0.5207, 0.3446], ["Hf", 0.3291, 0.4795, 0.6279], ["O", 0.393, 0.4975, 0.2223], ["Hf", 0.9759, 0.769, 0.2629], ["Hf", 0.306, 0.6186, 0.3718], ["O", 0.2428, 0.5283, 0.7458], ["O", 0.418, 0.9275, 0.66], ["O", 0.9288, 0.897, 0.2211], ["Hf", 0.9948, 0.8446, 0.6022], ["O", 0.8982, 0.2922, 0.2868], ["O", 0.103, 0.1849, 0.4002], ["O", 0.5988, 0.9759, 0.3874], ["O", 0.2021, 0.8482, 0.8475], ["O", 0.4648, 0.7128, 0.3157], ["O", 0.5981, 0.4409, 0.4286], ["O", 0.8266, 0.6941, 0.4284], ["O", 0.9089, 0.398, 0.7103], ["Hf", 0.3287, 0.3137, 0.3588], ["O", 0.2703, 0.8974, 0.3638], ["O", 0.0863, 0.9791, 0.4469], ["Hf", 0.698, 0.6166, 0.494], ["O", 0.3092, 0.1266, 0.3239], ["Hf", 0.5313, 0.2555, 0.4761], ["O", 0.5523, 0.9523, 0.4903], ["O", 0.5472, 0.1975, 0.5608], ["Hf", 0.9486, 0.4918, 0.301], ["O", 0.4768, 0.6453, 0.6739], ["O", 0.3074, 0.803, 0.5527], ["Hf", 0.4819, 0.1026, 0.7279], ["Hf", 0.7096, 0.5509, 0.3635], ["Hf", 0.3866, 0.0033, 0.5836], ["O", 0.6794, 0.176, 0.6948], ["O", 0.6487, 0.6405, 0.781], ["O", 0.8969, 0.1917, 0.6529], ["O", 0.6315, 0.0613, 0.2869], ["O", 0.0618, 0.9262, 0.3343], ["O", 0.4407, 0.1831, 0.6526], ["P", 0.2516, 0.4775, 0.8032], ["Hf", 0.9031, 0.8847, 0.3928], ["O", 0.5922, 0.8141, 0.5767], ["O", 0.1909, 0.303, 0.3045], ["P", 0.8377, 0.2407, 0.7021], ["O", 0.0413, 0.6885, 0.6225], ["O", 0.2554, 0.7979, 0.7523], ["H", 0.308, 0.4152, 0.2348], ["H", 0.7566, 0.8586, 0.2249], ["H", 0.9959, 0.9893, 0.2077], ["H", 0.7319, 0.5537, 0.2143], ["H", 0.5141, 0.7873, 0.904], ["H", 0.1836, 0.0687, 0.8606], ["H", 0.7388, 0.0035, 0.8657], ["H", 0.5077, 0.0993, 0.8324]]}, "structure_after_r2scan": {"lattice_angstrom": [[11.0, 0.0, 0.0], [-5.5, 9.526, 0.0], [0.0, 0.0, 24.21]], "sites_fractional": [["Mo", 0.1699, 0.6458, 0.0328], ["S", 0.8371, 0.3126, 0.969], ["S", 0.8369, 0.314, 0.0983], ["Mo", 0.3366, 0.9795, 0.0329], ["S", 0.0033, 0.6456, 0.9679], ["S", 0.0038, 0.6471, 0.0972], ["Mo", 0.1704, 0.1461, 0.0335], ["S", 0.8364, 0.8133, 0.9678], ["S", 0.8362, 0.8115, 0.0968], ["Mo", 0.3358, 0.4789, 0.0336], ["S", 0.0039, 0.1469, 0.969], ["S", 0.0034, 0.1454, 0.0982], ["Mo", 0.5037, 0.8132, 0.0332], ["S", 0.1688, 0.4777, 0.9691], ["S", 0.1701, 0.4803, 0.0982], ["Mo", 0.503, 0.3128, 0.0333], ["S", 0.1706, 0.9805, 0.9686], ["S", 0.1694, 0.9782, 0.0976], ["Mo", 0.6702, 0.6461, 0.0327], ["S", 0.3363, 0.3128, 0.9687], ["S", 0.3365, 0.3126, 0.0981], ["Mo", 0.8369, 0.9793, 0.0333], ["S", 0.5023, 0.6448, 0.9692], ["S", 0.5042, 0.6467, 0.0976], ["Mo", 0.6703, 0.147, 0.034], ["S", 0.3373, 0.813, 0.9682], ["S", 0.3365, 0.8126, 0.0974], ["Mo", 0.8372, 0.4799, 0.0331], ["S", 0.5039, 0.1467, 0.9687], ["S", 0.5023, 0.1459, 0.0979], ["Mo", 0.0032, 0.8126, 0.0323], ["S", 0.6699, 0.4789, 0.9686], ["S", 0.6704, 0.4801, 0.0977], ["Mo", 0.0034, 0.313, 0.0339], ["S", 0.671, 0.9816, 0.9699], ["S", 0.6702, 0.9794, 0.0982], ["O", 0.0961, 0.176, 0.7323], ["O", 0.8627, 0.0221, 0.3332], ["O", 0.3241, 0.4763, 0.4011], ["O", 0.3684, 0.0449, 0.4928], ["O", 0.9861, 0.6108, 0.2364], ["Hf", 0.8299, 0.3683, 0.5449], ["Hf", 0.6488, 0.9086, 0.3186], ["O", 0.5209, 0.521, 0.6042], ["O", 0.8942, 0.9375, 0.7734], ["O", 0.7161, 0.7464, 0.3415], ["O", 0.6541, 0.4379, 0.534], ["O", 0.2181, 0.5882, 0.6489], ["O", 0.7327, 0.3953, 0.3335], ["Hf", 0.451, 0.7392, 0.5198], ["O", 0.31, 0.2315, 0.4468], ["O", 0.5126, 0.1588, 0.4016], ["O", 0.0531, 0.949, 0.6861], ["Hf", 0.6729, 0.192, 0.3496], ["Hf", 0.9897, 0.2332, 0.3394], ["Hf", 0.3484, 0.8158, 0.8276], ["O", 0.1098, 0.3512, 0.8282], ["O", 0.1904, 0.8997, 0.2677], ["O", 0.5081, 0.4638, 0.3245], ["O", 0.1031, 0.1825, 0.5098], ["O", 0.9574, 0.6925, 0.7531], ["Hf", 0.9995, 0.1978, 0.5789], ["O", 0.8211, 0.9637, 0.4486], ["O", 0.3624, 0.3699, 0.6971], ["P", 0.1473, 0.1449, 0.4561], ["O", 0.6575, 0.4803, 0.696], ["O", 0.7813, 0.4164, 0.6194], ["Hf", 0.5438, 0.616, 0.2676], ["O", 0.7037, 0.8813, 0.7003], ["Hf", 0.2362, 0.1503, 0.6779], ["O", 0.2786, 0.0569, 0.7443], ["O", 0.3641, 0.4564, 0.8132], ["Hf", 0.8748, 0.5752, 0.6887], ["O", 0.9722, 0.5515, 0.5199], ["Hf", 0.7381, 0.0814, 0.4642], ["O", 0.9252, 0.0006, 0.6098], ["O", 0.8396, 0.2184, 0.3961], ["Hf", 0.6425, 0.7301, 0.6405], ["O", 0.3379, 0.7383, 0.4382], ["O", 0.7064, 0.2616, 0.4768], ["O", 0.207, 0.0112, 0.6009], ["O", 0.0154, 0.3895, 0.5811], ["O", 0.4902, 0.8412, 0.7624], ["O", 0.2663, 0.6082, 0.8506], ["O", 0.8484, 0.7598, 0.5469], ["Hf", 0.4079, 0.9524, 0.4319], ["O", 0.4876, 0.0435, 0.8187], ["O", 0.5393, 0.8248, 0.8605], ["Hf", 0.3462, 0.7473, 0.7008], ["O", 0.9126, 0.652, 0.3334], ["O", 0.5617, 0.6684, 0.4828], ["O", 0.1874, 0.2692, 0.6194], ["P", 0.2118, 0.9697, 0.3248], ["O", 0.8123, 0.0195, 0.8496], ["Hf", 0.5095, 0.4659, 0.7566], ["O", 0.2982, 0.5578, 0.5547], ["O", 0.1127, 0.0468, 0.8356], ["O", 0.8585, 0.1661, 0.7565], ["Hf", 0.1103, 0.8777, 0.7795], ["Hf", 0.0068, 0.1445, 0.8084], ["Hf", 0.6747, 0.8502, 0.7893], ["O", 0.7306, 0.6179, 0.2454], ["O", 0.6517, 0.8238, 0.2399], ["O", 0.823, 0.723, 0.6547], ["Hf", 0.911, 0.0183, 0.6955], ["Hf", 0.5828, 0.3745, 0.6197], ["Hf", 0.1337, 0.6075, 0.5751], ["O", 0.5265, 0.3033, 0.7816], ["O", 0.8314, 0.1696, 0.5349], ["O", 0.0974, 0.5074, 0.3471], ["Hf", 0.3218, 0.4797, 0.6328], ["O", 0.3896, 0.4972, 0.2202], ["Hf", 0.9702, 0.7711, 0.264], ["Hf", 0.2962, 0.6186, 0.373], ["O", 0.2353, 0.54, 0.7523], ["O", 0.4005, 0.9175, 0.6546], ["O", 0.9195, 0.8941, 0.2192], ["Hf", 0.993, 0.8473, 0.6065], ["O", 0.8817, 0.2884, 0.2905], ["O", 0.0988, 0.1979, 0.405], ["O", 0.5963, 0.9793, 0.39], ["O", 0.1976, 0.8575, 0.8488], ["O", 0.4563, 0.7105, 0.3175], ["O", 0.5995, 0.4448, 0.4315], ["O", 0.8252, 0.6988, 0.4281], ["O", 0.9038, 0.402, 0.7141], ["Hf", 0.3228, 0.3174, 0.3614], ["O", 0.2642, 0.8996, 0.3662], ["O", 0.0836, 0.9875, 0.4472], ["Hf", 0.707, 0.6233, 0.4967], ["O", 0.3017, 0.1285, 0.3268], ["Hf", 0.5257, 0.2603, 0.4803], ["O", 0.5459, 0.9514, 0.4938], ["O", 0.5266, 0.2009, 0.5662], ["Hf", 0.9388, 0.4916, 0.3022], ["O", 0.4647, 0.6421, 0.6845], ["O", 0.2937, 0.7992, 0.5501], ["Hf", 0.4887, 0.1374, 0.7417], ["Hf", 0.7047, 0.5549, 0.3656], ["Hf", 0.3745, 0.9981, 0.5835], ["O", 0.6736, 0.1796, 0.7042], ["O", 0.6365, 0.6612, 0.7854], ["O", 0.8873, 0.1906, 0.6585], ["O", 0.6208, 0.0574, 0.289], ["O", 0.0544, 0.9273, 0.3361], ["O", 0.4422, 0.1956, 0.6638], ["P", 0.2435, 0.4899, 0.8096], ["Hf", 0.8976, 0.8912, 0.3954], ["O", 0.5792, 0.8077, 0.5835], ["O", 0.1848, 0.3071, 0.3078], ["P", 0.8333, 0.2439, 0.708], ["O", 0.0349, 0.6876, 0.6276], ["O", 0.2411, 0.7988, 0.7547], ["H", 0.3027, 0.414, 0.2303], ["H", 0.7484, 0.8564, 0.226], ["H", 0.9833, 0.9896, 0.2086], ["H", 0.7235, 0.5478, 0.2194], ["H", 0.5227, 0.751, 0.8864], ["H", 0.1855, 0.0707, 0.8627], ["H", 0.7606, 0.0388, 0.877], ["H", 0.487, 0.1033, 0.8478]]}, "definitions": "The barrier for holes is the channel's valence edge less the insulator's, and that for electrons is the insulator's conduction edge less the channel's. By our own rule, the glass's valence edge passes over one filled level for every 20 anions, which in oxides usually puts it 0.2 to 0.7 eV under the highest, and with nitrogen can put it further. Its conduction edge passes over up to as many empty levels that are spread over fewer than ten atoms.", "run_times": ["r²SCAN and HSE06 on the channel in our DFT code, 2 runs (3 to 12 atoms): 8 to 30 s each on 16 vCPUs (AMD EPYC, Intel Xeon).", "melt, quench and vibrations of the glass with PET-MAD, 6 runs (110 atoms): 2,249 to 2,726 s each on 4 vCPUs (AMD EPYC).", "r²SCAN relaxation of the glass in our DFT code, 6 runs (110 atoms): 255 to 842 s each on 16 vCPUs (AMD EPYC).", "levels of the glass in our DFT code, once with HSE06 and twice with dielectric-dependent PBE0, 6 runs (110 atoms): 584 to 987 s each on 16 vCPUs (AMD EPYC, Intel Xeon).", "melt and quench of the film with PET-MAD, 16 runs (125 atoms): 1,835 to 2,173 s each on 4 vCPUs (AMD EPYC).", "relaxation of the sheet on the film with PET-MAD and D3, 16 runs (161 atoms): 470 to 1,150 s each on 4 vCPUs (AMD EPYC).", "r²SCAN+rVV10 relaxation of the stack in our DFT code, 16 runs (161 atoms): 101 to 200 s each on 16 vCPUs (AMD EPYC, Intel Xeon)."]}